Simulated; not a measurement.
{"formula": "RhGeTe", "space_group": "Pbca", "property": "point defect", "of": {"defect": "Br on Te's site"}, "method": {"name": "DD-RSH-CAM supercell at one k-point, with the atoms held where r²SCAN left them after a search in PBEsol, and corrected for its size", "program": "VASP 6.6.1, with our DFT code for the band gap and the permittivities, and pydefect 0.10.1 for the correction", "known_error": "Seventeen donors' levels were 0.19 eV from measured ones on average, but the six deeper than 0.1 eV were 0.4 off and the worst 1.7."}, "notes": ["Only the nearest neighbours are listed, so longer bonds may be left out.", "A shallow level's depth isn't the hybrid's own, since the model takes its mass and permittivity from the study in r²SCAN."], "caution": "Some of these results are doubtful; see the notes after them.", "values": {"host_band_gap_eV": 0.5, "stable_charges": [1, 0], "further_charges_may_be_stable": true, "transition_levels": [{"charges": "+1/0", "above_valence_band_eV": 0.5, "below_conduction_band_eV": 0.0, "kind": "shallow donor"}]}, "structure": {"cell": {"a": 6.39, "b": 6.423, "c": 11.611}, "sites": [["Rh", "8c", 0.0035, 0.1126, 0.1105], ["Ge", "8c", 0.1549, 0.7322, 0.5699], ["Te", "8c", 0.1161, 0.5022, 0.8261]], "relaxed_in": "r²SCAN", "starting_structure": "a calculated one from the Materials Project"}, "ground_state": {"method": "r²SCAN", "program": "our DFT code", "energy_above_hull_meV_per_atom": 0, "magnetic_order": "none"}, "notes_on_the_results": {"notes": ["Those differ slightly, which adds to the error of any difference between the runs, and can by itself fail a check.", "Charges from +1 to −1 were calculated, in a supercell of 96 atoms whose images lie 12.8 Å apart. There, at one mean-value k-point, away from Γ, VASP relaxed ten defect structures with PBEsol, and then, with r²SCAN, the best at each charge that the defect held. A relaxation stops, often at its first step in the second functional, once it is predicted to gain under 4 meV more in the first or 8 meV in the second, and that gain is counted. One that runs out of steps may have up to 50 meV left. The size correction (after Kumagai and Oba) uses a static permittivity of 26 to 29 by axis, from our DFT code's perturbation theory with r²SCAN. That functional gives this crystal a direct gap of only 0.49 eV, so the permittivity is a rough one, from a coarse k-mesh that avoids the points of high symmetry.", "VASP then ran DD-RSH-CAM on two of the defect's structures and on the perfect cell, with the atoms held. Those are the states that were stable in r²SCAN or might become so, and the hybrid hasn't tested any other charge. The valence-band top is the perfect cell's highest level, moved by r²SCAN's step from its k-point to the true top, and the gap of 0.5 eV is DD-RSH-CAM's by our DFT code. These values leave out spin–orbit coupling, which hardly changes the ground state's gap. DD-RSH-CAM's share of exact exchange falls from 100% at short range to 4% at long range, which is the inverse of the crystal's electronic permittivity, and is half way between at 0.4 Å. Where a band edge is made of d levels whose shell isn't full, DD-RSH-CAM's gap can be far too wide: by 1 to 3 eV in the monoxides from MnO to NiO (Liu et al., 2020, J. Phys.: Condens. Matter 32, 015502). In our tests it is 0.7 eV too wide in TiO₂, whose shell is empty, and in LiCoO₂, whose cobalt has no moment, it is 6.5 eV where HSE06 gives 4.2.", "As the Fermi level rises through the gap, the defect's charge goes from +1 to 0. (+1/0) is shallow: no deeper state of its electron was found, and a hydrogen-like model with a calculated band mass of 0.51 free-electron masses binds it by under 0.01 eV. No negative state was found to be stable in the gap.", "Counting from the valence-band top, the study from r²SCAN's energies, in HSE06's gap of 0.7 eV, has (+1/0) shallow, under 0.01 eV from the conduction-band bottom by a hydrogen-like model.", "At a charge of +1, it has 3 Rh at 2.71 Å and 1 Ge at 2.91 Å, where Te had 3 Rh at 2.70 Å and 1 Ge at 2.73 Å.", "In DD-RSH-CAM some of the charge is in a band at a charge of 0, so that state is left out.", "This method can miss carriers that trap themselves on low-spin Co in its oxides, so it may miss one on Rh here, and a shallow level may in truth be deep. At a charge of −1 the extra electrons spread widely from each of the search's usual starting structures that settled in PBEsol, whose conduction band lies too low. So four distorted starting structures were relaxed again at a k-point where that band lies 0.31 eV higher. None gave a settled structure with those electrons localised in the gap. A DX centre isn't ruled out.", "These further numbers aren't settled. A state at a charge of 0 isn't counted, since some of the charge is in a band. If it is counted, then by DD-RSH-CAM's own states, at +1 and 0, (+1/0) lies 0.10 eV inside the conduction band. The energy of so spread an electron depends on the cell. At its one k-point, the perfect crystal's lowest empty level lies 0.29 eV above the conduction-band bottom, and the electron gains up to 0.07 eV by exchange with itself.", "The remaining notes are on the crystal's structure and ground state.", "The ground state's band edges weren't searched for again with spin–orbit coupling, so its gap with that may be too wide.", "In r²SCAN, a gap as narrow as this crystal's is often half the real one, or less."]}, "run_times": {"this_property": ["Our DFT code, r²SCAN DFPT permittivity and Born charges with their ground state (24 atoms, 90 k-points, further k-points of its own for the field's response): 3.7 min on 16 vCPUs (AMD EPYC).", "Our DFT code, RPA@r²SCAN dielectric matrix at one q-point with its ground state (24 atoms, 2 k-points, 1,988 empty bands, 150 eV screening cutoff): 1.8 min on 16 vCPUs (AMD EPYC).", "Our DFT code, DD-RSH-CAM single point, 2 runs (24 atoms, 54 k-points): 5.7 to 5.9 min each on 32 vCPUs (AMD EPYC).", "Our DFT code, DD-RSH-CAM's screened stand-in single point with band energies (24 atoms, 54 k-points, bands at 5 k-points): 8.4 min on 32 vCPUs (AMD EPYC).", "Our DFT code, r²SCAN single point (24 atoms, 18 k-points): 15 s on 4 vCPUs (Intel Xeon 6975P-C).", "Our DFT code, HSE06 single point with band energies (24 atoms, 54 k-points, bands at 5 k-points): 7.0 min on 32 vCPUs (AMD EPYC).", "Our DFT code, HSE06 single point (24 atoms, 54 k-points): 3.8 min on 32 vCPUs (AMD EPYC).", "Our DFT code, r²SCAN single point with band energies (24 atoms, 75 k-points, bands at 4 k-points): 35 s on 4 vCPUs (Intel Xeon 6975P-C).", "Our DFT code, r²SCAN DFPT permittivity and Born charges with their ground state (24 atoms, 18 k-points): 9.4 min on 16 vCPUs (AMD EPYC).", "Our DFT code, r²SCAN DFPT Γ-point phonons with their ground state (24 atoms, 18 k-points): 90 min on 16 vCPUs (AMD EPYC).", "pydefect, finite-size charge corrections, 10 runs: 2 to 4 s each on 4 vCPUs (AMD EPYC), summing to 26 s.", "Its runs, timed or not, include those on the perfect crystal, and the semilocal search for the defect's structures."]}}